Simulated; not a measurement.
{"formula": "C10H8Br2Cl2N2Pt", "space_group": "P-1", "property": "relaxed structure and formation energy", "method": {"name": "r²SCAN+rVV10", "program": "dft", "known_error": "On molecular and organic crystals with hydrogen in our tests, none with a Hubbard U, it put 14 formation energies 0.1 eV per atom below their measured enthalpies, and made volumes 5% too small, on average. Its competing phases and elements may have used any of our builds. Put on one zero, their energies agreed within 0.13 meV per atom in nine of ten, but about one magnetic run in fifty ended in another state."}, "notes": ["The values with spin–orbit coupling rest on a further run, with no atom moved. All the others leave it out.", "The hull is built from a list of measured and predicted phases of these elements, in the same method. Most of those were relaxed by a learned potential and then loosely by DFT, which in a few left the potential's cell as it was.", "In our tests the cohesive energies of 22 transition metals missed by 0.4 eV per atom on average, and a compound carries its elements' errors in proportion.", "The formation energy leaves out zero-point energy, which matters with so much hydrogen.", "The cohesive energy is relative to free atoms, and not to free molecules.", "An organic compound can lie far above the hull and still keep, since its bonds change only over high barriers.", "The groups are judged by their atoms' distances, and leave out bonds to metals.", "A label such as N1 counts that element's sites, in the structure's order.", "Our list of phases has no other structure of this formula, so none was compared.", "In a crystal of molecules, the gap in r²SCAN+rVV10 was typically 35 to 45% narrower than by G₀W₀ in our tests.", "With spin–orbit coupling a gap in r²SCAN+rVV10 is usually too narrow, so it needn't be nearer the real one than the gap without."], "structure": {"cell": {"a": 3.879, "b": 12.269, "c": 13.59, "alpha": 89.67, "beta": 83.85, "gamma": 83.33}, "sites": [["N", "2i", 0.0381, 0.9564, 0.1415], ["N", "2i", 0.3507, 0.5338, 0.6441], ["H", "2i", 0.0429, 0.5938, 0.9204], ["H", "2i", 0.0491, 0.6768, 0.612], ["H", "2i", 0.0979, 0.8743, 0.4146], ["H", "2i", 0.1277, 0.2483, 0.7024], ["H", "2i", 0.1559, 0.2783, 0.2107], ["H", "2i", 0.1624, 0.1895, 0.8781], ["H", "2i", 0.2426, 0.0989, 0.1721], ["H", "2i", 0.3629, 0.6074, 0.312], ["Pt", "1a", 0, 0, 0], ["Pt", "1h", 0.5, 0.5, 0.5], ["C", "2i", 0.021, 0.6483, 0.7699], ["C", "2i", 0.0414, 0.171, 0.7277], ["C", "2i", 0.0634, 0.1394, 0.8249], ["C", "2i", 0.0812, 0.8976, 0.3381], ["C", "2i", 0.1301, 0.5771, 0.843], ["C", "2i", 0.133, 0.6248, 0.6714], ["C", "2i", 0.1593, 0.024, 0.2037], ["C", "2i", 0.1784, 0.9968, 0.302], ["C", "2i", 0.3526, 0.4838, 0.8131], ["C", "2i", 0.4622, 0.4642, 0.7138], ["Br", "2i", 0.3243, 0.1011, 0.3854], ["Br", "2i", 0.4897, 0.6214, 0.0946], ["Cl", "2i", 0.2616, 0.8278, 0.9482], ["Cl", "2i", 0.3934, 0.3204, 0.5273]], "relaxed_in": "r²SCAN+rVV10", "before_relaxation": {"source": "a measured one from the Crystallography Open Database", "space_group": "P-1", "cell": {"a": 3.979, "b": 12.337, "c": 13.624, "alpha": 89.54, "beta": 83.51, "gamma": 82.95}, "sites": [["N", "2i", 0.035, 0.9561, 0.1423], ["N", "2i", 0.345, 0.5334, 0.6442], ["H", "2i", 0.0579, 0.5906, 0.9096], ["H", "2i", 0.0602, 0.6753, 0.6241], ["H", "2i", 0.0967, 0.8791, 0.4041], ["H", "2i", 0.1047, 0.2379, 0.7034], ["H", "2i", 0.1301, 0.2887, 0.2133], ["H", "2i", 0.1404, 0.1851, 0.8699], ["H", "2i", 0.2302, 0.091, 0.181], ["H", "2i", 0.3808, 0.5985, 0.3028], ["Pt", "1a", 0, 0, 0], ["Pt", "1h", 0.5, 0.5, 0.5], ["C", "2i", 0.022, 0.6472, 0.769], ["C", "2i", 0.037, 0.1699, 0.7261], ["C", "2i", 0.058, 0.138, 0.8257], ["C", "2i", 0.081, 0.8987, 0.3371], ["C", "2i", 0.13, 0.5758, 0.8417], ["C", "2i", 0.133, 0.6251, 0.673], ["C", "2i", 0.158, 0.0241, 0.2049], ["C", "2i", 0.176, 0.9958, 0.302], ["C", "2i", 0.347, 0.4825, 0.8121], ["C", "2i", 0.459, 0.4636, 0.7157], ["Br", "2i", 0.3221, 0.0993, 0.3845], ["Br", "2i", 0.4962, 0.6212, 0.0947], ["Cl", "2i", 0.2662, 0.8292, 0.9485], ["Cl", "2i", 0.3933, 0.322, 0.5263]]}}, "values": {"formation_energy_eV_per_atom": -0.093, "energy_above_hull_meV_per_atom": 288, "cohesive_energy_eV_per_atom": 4.78, "band_gap_eV": 2.32, "gap_is_direct": true, "least_direct_gap_eV": 2.32, "density_g_per_cm3": 3.03, "volume_Å3_per_atom": 12.77, "magnetic_order": "none", "formation_energy_with_spin_orbit_eV_per_atom": -0.09, "band_gap_with_spin_orbit_eV": 2.01, "least_direct_gap_with_spin_orbit_eV": 2.01, "covalent_groups_of_non_metals_per_formula_unit": {"C5H4BrN": 2}, "dimensions_of_bonding": 0, "is_polar": false, "nearest_neighbours_Å": {"H–C": 1.08, "N–C": 1.34, "C–C": 1.38, "C–Br": 1.89, "N–Pt": 2.01, "Pt–Cl": 2.31}, "neighbours": {"N1 and N2": "2 C at 1.34 to 1.35 Å (119 to 120° apart) and 1 Pt at 2.01 Å", "H1, H2, H3, H4, H5, H6, H7 and H8": "1 C at 1.08 Å", "Pt1 and Pt2": "2 N at 2.01 Å (180° apart) and 2 Cl at 2.31 Å [PtN₂Cl₂ square]", "C1, C2, C4 and C5": "1 H at 1.08 Å and 2 C at 1.38 to 1.39 Å (C–C–C 117 to 120°)", "C3, C6, C7 and C10": "1 H at 1.08 Å, 1 N at 1.34 to 1.35 Å and 1 C at 1.38 Å (N–C–C 121°)", "C8 and C9": "2 C at 1.38 to 1.39 Å (121° apart) and 1 Br at 1.89 Å", "Br1 and Br2": "1 C at 1.89 Å", "Cl1 and Cl2": "1 Pt at 2.31 Å"}, "shortest_distances_of_other_pairs_Å": {"Pt–Pt": 3.88}, "lowest_mixture_of_other_formulas": [{"formula": "C", "share_of_atoms": 0.4}, {"formula": "NH4Cl", "space_group": "P-43m", "share_of_atoms": 0.24, "formation_energy_eV_per_atom": -0.706, "structure_is_from": "the Materials Project"}, {"formula": "(NH4)2PtBr6", "space_group": "Fm-3m", "share_of_atoms": 0.227, "formation_energy_eV_per_atom": -0.554, "structure_is_by_analogy": true}, {"formula": "(NH4)2PtCl6", "space_group": "P2_1/c", "share_of_atoms": 0.113, "formation_energy_eV_per_atom": -0.754, "structure_is_by_analogy": true}, {"formula": "Pt", "share_of_atoms": 0.02}], "energy_above_that_mixture_meV_per_atom": 288}, "measured": ["Measured at 150 K: a = 3.979 Å, b = 12.337 Å, c = 13.624 Å, α = 89.54°, β = 83.51° and γ = 82.95° (Journal of the American Chemical Society, 2005; COD 4100142). The relaxed volume is 3.1% smaller. In the measured cell, the relaxed fractional coordinates put every atom but H within 0.04 Å of its measured place, and every H within 0.18 Å. A measured place of H is often rough, above all where it was found with X-rays, which hardly see H and put it too near the atom that it is bonded to."], "notes_on_the_results": {"notes": ["DFT reaches this structure both by itself and after a learned potential has taken the relaxation's first steps. No distortion of lower symmetry was looked for, except any that an order of spins or orbitals brings, so the crystal may be unstable against one.", "The strongest bonds, judged by their lengths, form separate PtC₁₀N₂H₈Br₂Cl₂ groups, and the shortest contact between those is H–H at 2.24 Å. Between atoms other than H it is Br–Cl at 3.31 Å.", "The formation energy is relative to N₂ molecules, H₂ molecules, fcc Pt, graphite, solid Br₂ and Cl₂ molecules.", "No moments survive from a start with parallel spins.", "The band gap is direct, at the zone-boundary point k = (0.5, 0.5, 0.5). The valence bands are as high at the zone-boundary point k = (0.5, 0, 0.5), to within 0.01 eV. Here k is in the reciprocal axes of the conventional cell."]}, "run_times": {"relaxation_and_ground_state": ["The learned potential PET-MAD, first guess at the structure, which DFT may not use (50 atoms): 36 s on 4 vCPUs (AMD EPYC).", "r²SCAN+rVV10 single point, 3 runs (50 atoms): from 4 s (12 k-points) to 29 s (16 k-points, spin-polarised) on 16 vCPUs, summing to 52 s.", "r²SCAN+rVV10 relaxation, 5 runs (50 atoms): from 7 s (16 k-points, 2 steps) to 49 s (16 k-points, 11 steps) on 16 vCPUs, summing to 1.9 min.", "r²SCAN+rVV10 single point with band energies, 2 runs (50 atoms, 16 k-points): 7 s (bands at 14 k-points) and 32 s (bands at 52 k-points) on 16 vCPUs.", "r²SCAN+rVV10+SOC single point with band energies, 2 runs (50 atoms, 12 k-points): 21 s (bands at 10 k-points) and 30 s (with a search for the band edges over many further k-points) on 16 vCPUs.", "Together these used 71 vCPU-minutes."]}}